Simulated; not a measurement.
{"formula": "CoSO4", "space_group": "Pmn2_1", "property": "a calculation that gave no result", "of": {"calculation": "magnetocrystalline anisotropy", "settings": {"functional": "r2SCAN", "self-consistent": false}}, "method": {"name": "magnetocrystalline anisotropy, for the crystal as relaxed in r²SCAN+U (U = 2.3 eV on Co)", "program": "dft"}, "notes": ["The remaining notes are on the crystal's structure and ground state.", "In our tests on oxides, the gap in r²SCAN with a U missed measured ones by 0.5 eV on average, and was about as often too wide as too narrow.", "r²SCAN+U can choose the wrong magnetic order, or give one to a crystal that really has none."], "structure": {"cell": {"a": 5.904, "b": 4.708, "c": 4.676}, "sites": [["Co", "2a", 0, 0.0868, 0], ["S", "2a", 0, 0.6694, 0.4293], ["O", "2a", 0, 0.3736, 0.3403], ["O", "2a", 0, 0.6983, 0.74], ["O", "4b", 0.1989, 0.8238, 0.2995]], "relaxed_in": "r²SCAN+U (U = 2.3 eV on Co)", "starting_structure": "a calculated one from the Open Quantum Materials Database"}, "ground_state": {"method": "r²SCAN+U", "program": "dft", "energy_above_hull_meV_per_atom": 38, "magnetic_order": "antiferromagnetic"}, "notes_on_the_results": {"notes": ["The anisotropy is not settled, since the spins' response to spin–orbit coupling comes out unstable. An unstable response may be the method's fault, or the calculated collinear order may be no minimum.", "The remaining notes are on the crystal's structure and ground state.", "The crystal lies 38 meV per atom above another structure of this formula, one from the Materials Project in space group Cmcm."]}, "run_times": {"this_calculation": ["r²SCAN single point with force-theorem magnetic anisotropy, stopped by an error, 3 runs (24 atoms, 45 k-points, spin-polarised): 47 to 59 s each on 16 vCPUs (AMD EPYC), summing to 2.7 min."]}}